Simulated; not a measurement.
{"formula": "Ca5Ga2As6", "space_group": "Pbam", "property": "point defect", "of": {"defect": "Se on As's site", "site": ["As", "4h", 0.1561, 0.0976, 0.5]}, "method": {"name": "HSE06 supercell at one k-point, with the atoms held where r²SCAN left them after a search in PBEsol, and corrected for its size", "program": "VASP 6.6.1, with our DFT code for the band gap and the permittivities, and pydefect 0.10.1 for the correction"}, "notes": ["Charges from +1 to −1 were calculated, in a supercell of 78 atoms whose images lie 11.4 Å apart. There, at one mean-value k-point, away from Γ, VASP relaxed 13 defect structures with PBEsol, and then, with r²SCAN, the best at each charge that the defect held. A relaxation stops, often at its first step in the second functional, once it is predicted to gain under 4 meV more in the first or 8 meV in the second, and that gain is counted. One that runs out of steps may have up to 50 meV left. The size correction (after Kumagai and Oba) uses a static permittivity of 15.6 to 19.2 by axis, from our DFT code's perturbation theory with r²SCAN. That functional gives this crystal a direct gap of only 0.39 eV, so the permittivity is a rough one, from a coarse k-mesh that avoids the points of high symmetry. Of three sites it is on the one that is lowest at a charge of +1, by 0.34 and 0.73 eV in PBEsol. Its other charges were started only there, and on another site its levels may differ.", "Only the nearest neighbours are listed, so longer bonds may be left out."], "caution": "Some of these results are doubtful; see the notes after them.", "values": {"host_band_gap_eV": 0.7, "stable_charges": [1, -1], "further_charges_may_be_stable": true, "transition_levels": [{"charges": "+1/-1", "above_valence_band_eV": 0.61, "below_conduction_band_eV": 0.09}]}, "structure": {"cell": {"a": 11.38, "b": 13.171, "c": 4.144}, "sites": [["Ca", "2a", 0, 0, 0], ["Ca", "4g", 0.0888, 0.2518, 0], ["Ca", "4g", 0.175, 0.5145, 0], ["Ga", "4h", 0.1723, 0.7121, 0.5], ["As", "4g", 0.1613, 0.8185, 0], ["As", "4h", 0.019, 0.407, 0.5], ["As", "4h", 0.1561, 0.0976, 0.5]], "relaxed_in": "r²SCAN", "starting_structure": "a measured one from the Crystallography Open Database"}, "ground_state": {"method": "r²SCAN", "program": "our DFT code", "energy_above_hull_meV_per_atom": 0, "magnetic_order": "none"}, "notes_on_the_results": {"notes": ["VASP then ran HSE06 on four of the defect's structures and on the perfect cell, with the atoms held. Those are the states that were stable in r²SCAN or might become so, and the hybrid hasn't tested any other charge. The valence-band top is the perfect cell's highest level, moved by r²SCAN's step from its k-point to the true top, and the gap of 0.7 eV is HSE06's by our DFT code.", "As the Fermi level rises through the gap, the defect's charge goes from +1 to −1. (+1/−1) lies 0.61 eV above the valence-band top and 0.09 eV below the conduction-band bottom. It takes more than one electron at once, but there the charge 0 lies 0.04 eV higher, so near that a negative U isn't shown.", "Counting from the valence-band top, the study from r²SCAN's energies, in the same gap, has (+1/0) at 0.52 eV; (0/−1) at 0.53 eV.", "At a charge of +1, it has 1 Ga at 2.60 Å and 6 Ca at 3.04 to 3.09 Å, where As had 1 Ga at 2.47 Å and 6 Ca at 3.00 to 3.03 Å. At a charge of −1, it has 6 Ca at 2.98 to 3.06 Å and 1 Ga at 3.25 Å, where As had 1 Ga at 2.47 Å and 6 Ca at 3.00 to 3.03 Å, and one Ga atom has moved 0.7 Å away from the defect's site.", "The level (+1/−1) lies so near the conduction-band bottom that the charge −1 may not be stable.", "The remaining notes are on the crystal's structure and ground state.", "In r²SCAN, a gap as narrow as this crystal's is often half the real one, or less."], "on_the_method": {"known_error": "Twenty donors' levels were 0.13 eV from measured ones on average, but the eight deeper than 0.1 eV were 0.3 off and the worst 1.2."}}, "run_times": {"this_property": ["Our DFT code, r²SCAN single point (26 atoms, 20 k-points): 24 s on 4 vCPUs (AMD EPYC).", "Our DFT code, HSE06 single point with band energies (26 atoms, 24 k-points, bands at 2 k-points): 5.7 min on 32 vCPUs (AMD EPYC).", "Our DFT code, r²SCAN single point with band energies (26 atoms, 32 k-points, bands at 4 k-points): 29 s on 4 vCPUs (AMD EPYC).", "Our DFT code, r²SCAN DFPT permittivity and Born charges with their ground state (26 atoms, 12 k-points): 6.8 min on 16 vCPUs (AMD EPYC).", "Our DFT code, r²SCAN DFPT Γ-point phonons with their ground state (26 atoms, 12 k-points): 34 min on 16 vCPUs (AMD EPYC).", "pydefect, finite-size charge corrections, 20 runs: 2 to 3 s each on 4 vCPUs (AMD EPYC), summing to 50 s.", "Its runs, timed or not, include those on the perfect crystal, and the semilocal search for the defect's structures."]}}